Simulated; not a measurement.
{"formula": "AgFe2F8", "space_group": "C2/m", "property": "relaxed structure and formation energy", "method": {"name": "r²SCAN+U (U = 2.5 eV on Fe)", "program": "dft", "known_error": "On oxides and halides with a U in our tests, it missed measured formation enthalpies by 0.03 eV per atom and volumes by 1% on average. Its competing phases and elements may have used any of our builds. Put on one zero, their energies agreed within 0.13 meV per atom in nine of ten, but about one magnetic run in fifty ended in another state."}, "notes": ["A learned potential took the relaxation's first steps, and DFT finished it. No distortion of lower symmetry was looked for, except any that an order of spins or orbitals brings, so the crystal may be unstable against one.", "The hull is built from a list of measured and predicted phases of these elements, in the same method. Most of those were relaxed by a learned potential and then loosely by DFT, which in a few left the potential's cell as it was.", "The energies of the metals with a U, and of O₂, F₂ and Cl₂, each have a shift that is fitted to measured formation enthalpies.", "In our tests on fluorides of Cr and Co, the method favoured the metal's higher valence by about 0.2 eV per metal atom, which bears on the energy above the hull.", "A label such as F1 counts that element's sites, in the structure's order.", "The formation energy is relative to fcc Ag, Fe's fitted energy and F₂'s fitted energy.", "Our list of phases has no other structure of this formula, so none was compared.", "Its gap is called direct or indirect in the zone of the magnetic cell, which is twice as large as the crystal's primitive cell and folds its bands.", "r²SCAN+U can choose the wrong magnetic order, or give one to a crystal that really has none."], "caution": "Some of these results are doubtful; see the notes after them.", "values": {"formation_energy_eV_per_atom": -2.203, "energy_above_hull_meV_per_atom": 82, "band_gap_eV": 1.12, "gap_is_direct": false, "least_direct_gap_eV": 1.14, "density_g_per_cm3": 4.51, "volume_Å3_per_atom": 12.44, "magnetic_order": "antiferromagnetic", "kind_of_order_is_decided_in_this_method": true, "net_moment_μB_per_formula_unit": 0.0, "dimensions_of_bonding": 3, "is_polar": false, "nearest_neighbours_Å": {"Fe–F": 1.9, "Ag–F": 2.03}, "neighbours": {"Ag": "6 F (2 at 2.03 and 4 at 2.34 Å, the nearest two 180° apart)", "Fe": "7 F at 1.90 to 2.05 Å [distorted FeF₇ pentagonal bipyramid]", "F1": "1 Fe at 1.90 Å and 1 Ag at 2.03 Å (Fe–F–Ag 156°)", "F2": "2 Fe at 1.94 and 2.03 Å (105° apart)", "F3": "2 Fe at 2.03 and 2.05 Å (110° apart) and 1 Ag at 2.34 Å"}, "shortest_distances_of_other_pairs_Å": {"Fe–Fe": 3.16, "Ag–Fe": 3.58}, "lowest_mixture_of_other_formulas": [{"formula": "FeF3", "space_group": "R-3c", "share_of_atoms": 0.727, "formation_energy_eV_per_atom": -2.638, "structure_is_from": "the Materials Project"}, {"formula": "AgF2", "space_group": "Pbca", "share_of_atoms": 0.273, "formation_energy_eV_per_atom": -1.342, "structure_is_from": "the Materials Project"}], "energy_above_that_mixture_meV_per_atom": 82}, "structure": {"cell": {"a": 8.207, "b": 6.309, "c": 5.372, "beta": 100.27}, "sites": [["Ag", "2a", 0, 0, 0], ["Fe", "4i", 0.3167, 0, 0.5523], ["F", "4i", 0.2007, 0, 0.828], ["F", "4i", 0.4412, 0, 0.2775], ["F", "8j", 0.1423, 0.192, 0.3433]], "relaxed_in": "r²SCAN+U (U = 2.5 eV on Fe)", "before_relaxation": {"source": "a calculated one from the Alexandria database", "space_group": "C2/m", "cell": {"a": 8.308, "b": 6.418, "c": 5.449, "beta": 99.83}, "sites": [["Ag", "2a", 0, 0, 0], ["Fe", "4i", 0.3166, 0, 0.5512], ["F", "4i", 0.2039, 0, 0.8305], ["F", "4i", 0.4426, 0, 0.2779], ["F", "8j", 0.1431, 0.1912, 0.344]]}}, "notes_on_the_results": {"notes": ["Through its 6 F, Ag shares edges with 2 Fe, and corners with 6 Fe. Through its 7 F, Fe shares edges with 1 Ag and 3 Fe, and corners with 3 Ag.", "Occupations of the d shells' natural orbitals, out of 1 for each spin, with U = 2.5 eV on Fe: Fe, majority 0.99 × 4, 0.98 and minority 0.21, 0.15, 0.14, 0.08, 0.07.", "The crystal has moments on Ag, which has no U, and in our tests on such compounds the gap in r²SCAN+U was typically a third of HSE06's."]}, "run_times": {"relaxation_and_ground_state": ["The learned potential PET-OMat, first guess at the structure, which DFT may not use (11 atoms): 6 s on 4 vCPUs (Intel Xeon).", "r²SCAN+U single point, 6 runs (11 atoms): from 12 s (144 k-points, light settings) to 22 s (144 k-points, spin-polarised, light settings) on 4 vCPUs (AMD EPYC), summing to 99 s.", "r²SCAN+U single point, 17 runs (spin-polarised): from 6 s to 19 s (both of those: 22 atoms, 72 k-points, light settings) on 16 vCPUs, summing to 3.1 min.", "r²SCAN+U relaxation, 2 runs (spin-polarised, 6 steps): 13 s (22 atoms, 36 k-points) and 15 s (11 atoms, 144 k-points) on 16 vCPUs (AMD EPYC).", "r²SCAN+U single point (11 atoms, 75 k-points, spin-polarised): 27 s on 4 vCPUs (AMD EPYC).", "r²SCAN+U single point (22 atoms, 147 k-points, spin-polarised): 14 s on 16 vCPUs (AMD EPYC).", "r²SCAN+U single point with band energies, 2 runs (22 atoms, 147 k-points, spin-polarised): 26 s (bands at 27 k-points) and 28 s (bands at 79 k-points) on 16 vCPUs (AMD EPYC).", "Together these used 83 vCPU-minutes."]}}